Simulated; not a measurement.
{"material": "amorphous La₂Si₂O₇", "defect": "Cu in place of Si", "method": "These results are calculated by density functional theory, in the hybrid HSE06 unless a key names another functional. The film is modelled by 6 periodic cells, with no surface, which were chosen from 8 for a low energy, a wide gap and few dangling bonds. First the learned potential PET-MAD-S 1.6 quenched them from the melt at about 70 K/ps, with springs to keep hot anions from pairing. r²SCAN then aged each by keeping whichever of over 100 local disturbances lowered it, and r²SCAN+rVV10 relaxed it to zero stress. Plain r²SCAN then relaxed its atoms once more. Each site is a random Si atom of a cell. The film only relaxes about the defect, and isn't melted or annealed with it, so an impurity that was there during growth may be bonded otherwise. Our plane-wave PAW DFT code relaxed each charge at fixed volume and spin, first in r²SCAN (500 eV) from distorted starts and from the neighbouring charges' structures, and then in HSE06 (450 eV) from the best of those, at Γ. Spin–orbit coupling and zero-point motion are left out. Charged cells have Kumagai and Oba's correction, and vertical levels that of Gake et al., both in our own code, with the film's dielectric constants from perturbation theory in r²SCAN, at Γ in one to three of its cells.", "known_error": "In our tests, mostly on vacancies, H and main-group guests in oxides and nitrides, a site's thermodynamic level in HSE06 moved by 0.05 eV in VASP at the same structures (root mean square), by 0.2 in a cell four times as large, and by 0.2 with 60% more starts, which moved a mean of six sites by 0.1. Most hardly moved, and a few by 1 eV or more. Those starts moved HSE06's vertical levels by 0.4 eV, and formation energies in both HSE06 and r²SCAN by 0.2, apart from two sites in Si₃N₄. Where we compared them, HSE06's gaps of such cells lay from about 1.5 eV under measured ones (SiO₂ and AlN) to about 1 over (Nb₂O₅), so whether a level near an edge is in a real film's gap isn't settled.", "check_against_measurements": "In HSE06, eleven vertical levels in amorphous oxides were 0.9 eV from measured absorption, photoemission and detrapping energies (root mean square), which misses our bar of 0.6, though an absorption also has the attraction that these leave out. The error in a change was 1.2 eV, against 2.1 for predicting none. HSE06's thermodynamic levels in two silicate glasses failed against redox potentials in melts: under 80% of pairs were in order, and changes were worse than predicting none. A melt compensates each charge and these cells don't, and the errors follow the defect's charge, by about 1 eV for each unit.", "definitions": "A level is the Fermi level at which two relaxed charges are equal in energy, whatever barrier lies between them. A vertical level keeps the atoms of its first charge, and has no attraction between electron and hole. Each method's edges are its own highest filled and lowest empty levels of the same cell with nothing added. They can be tail states, and they and the film's own traps can lie on the miscoordinated atoms that a fast quench leaves. U is the level at which a charge gains an electron less that at which it loses one. It is given only at sites where every carrier is on or beside the defect, and the spin on the Cu changes in both steps with no bond between anions made or broken, so its mean needn't be the difference of the mean levels. A carrier counts as spread if under about half of it lies in a sphere of 15 atoms' volume. So small a cell can't hold a shallow, hydrogen-like state. A state with no unpaired electron is spin-restricted. Each method has its own state of each charge, which is the lowest that it found, except that one with a spread carrier has to be 0.7 eV lower to count, and one with a carrier trapped elsewhere 0.5 eV. Charges that weren't tried can be lower, as the film itself can trap further carriers. A bond is any contact within 0.45 Å of the covalent radii's sum that no third atom bridges at over 80°. Formation energies have the Fermi level at the method's own valence edge, and exchange atoms with fcc Cu and Si. They leave out what the glass itself gained, where undoing the defect shows a gain. If the Cu held all the change, its formal valence would be the charge plus 4. An atom's spin or share is that in its Voronoi cell.", "charges_tried": ["0", "−1", "−2", "−3"], "site": "3 of 6", "place_angstrom": [5.18, 7.51, 0.56], "bonds_of_the_Si_that_was_there_in_r2scan": "O at 1.57, O at 1.62, O at 1.64, O at 1.68 Å", "the_host_cells_atoms_by_number_of_bonds_in_r2scan": {"La": {"6": 5, "7": 5, "8": 8, "9": 2}, "O": {"2": 6, "3": 41, "4": 23}, "Si": {"4": 20}}, "structure_before_relaxing_made_from_the_r2scan_host": {"lattice_angstrom": [[11.81, 0.289, 0.08], [0.31, 12.136, 0.123], [0.08, 0.119, 11.095]], "positions_angstrom": {"La1": [2.9, 0.61, 9.01], "La2": [9.07, 11.28, 7.89], "La3": [2.31, 6.81, 6.13], "La4": [4.66, 9.2, 4.37], "La5": [11.25, 7.56, 8.66], "La6": [0.6, 5.82, 1.47], "La7": [6.81, 10.69, 10.8], "La8": [9.57, 10.45, 2.65], "La9": [7.9, 5.48, 3.85], "La10": [0.97, 10.53, 6.26], "La11": [8.56, 6.99, 11.6], "La12": [9.14, 1.71, 4.58], "La13": [5.06, 5.18, 8.79], "La14": [9.19, 1.2, 11.03], "La15": [0.87, 11.96, 1.95], "La16": [0.75, 3.51, 7.18], "La17": [2.43, 9.13, 9.3], "La18": [5.68, 0.38, 2.59], "La19": [8.43, 3.97, 7.58], "La20": [3.41, 3.12, 1.04], "O21": [3.61, 7.03, 4.22], "O22": [7.1, 0.71, 9.63], "O23": [8.94, 7.86, 9.38], "O24": [3.94, 8.6, 0.26], "O25": [1.64, 11.87, 4.22], "O26": [6.65, 7.6, 4.76], "O27": [5.0, 1.09, 6.69], "O28": [6.82, 0.6, 4.6], "O29": [8.92, 9.14, 4.76], "O30": [3.34, 6.92, 8.65], "O31": [2.51, 10.79, 0.04], "O32": [4.67, 9.29, 6.69], "O33": [6.91, 8.97, 8.21], "O34": [2.03, 9.01, 4.79], "O35": [6.86, 9.89, 3.4], "O36": [3.17, 5.23, 2.19], "O37": [11.98, 10.16, 3.12], "O38": [2.94, 4.69, 10.07], "O39": [4.77, 1.83, 10.42], "O40": [10.56, 5.8, 10.9], "O41": [9.24, 3.58, 9.91], "O42": [4.37, 11.6, 4.32], "O43": [10.91, 11.25, 0.69], "O44": [5.34, 5.19, 3.84], "O45": [10.7, 5.78, 3.21], "O46": [1.29, 7.5, 2.7], "O47": [10.44, 9.49, 6.88], "O48": [10.03, 0.85, 8.82], "O49": [5.5, 2.84, 2.14], "O50": [9.65, 4.89, 5.37], "O51": [5.05, 7.22, 2.17], "O52": [1.03, 3.55, 1.19], "O53": [6.73, 11.1, 6.85], "O54": [10.39, 2.67, 6.82], "O55": [5.1, 10.7, 8.98], "O56": [7.32, 4.92, 1.54], "O57": [7.09, 2.51, 0.25], "O58": [8.72, 7.52, 6.82], "O59": [2.34, 10.97, 8.01], "O60": [1.3, 5.56, 8.09], "O61": [6.45, 3.23, 8.85], "O62": [10.83, 12.27, 6.54], "O63": [1.3, 6.91, 10.31], "O64": [0.58, 4.98, 5.29], "O65": [9.18, 10.7, 10.1], "O66": [11.88, 3.7, 9.9], "O67": [11.14, 1.9, 0.81], "O68": [4.91, 10.83, 1.3], "O69": [2.7, 1.45, 5.34], "O70": [0.65, 1.19, 7.76], "O71": [4.4, 5.44, 6.44], "O72": [7.17, 6.17, 8.38], "O73": [11.66, 9.65, 9.78], "O74": [9.96, 8.83, 0.77], "O75": [7.87, 11.76, 1.43], "O76": [10.86, 7.32, 5.41], "O77": [6.65, 8.42, 11.42], "O78": [1.23, 8.38, 7.42], "O79": [2.95, 1.18, 2.58], "O80": [3.14, 2.72, 7.54], "O81": [4.57, 3.16, 5.2], "O82": [2.78, 9.71, 2.43], "O83": [7.78, 1.22, 6.79], "O84": [5.24, 6.3, 10.8], "O85": [10.06, 0.36, 3.17], "O86": [8.05, 2.83, 2.81], "O87": [6.83, 4.41, 5.77], "O88": [8.32, 7.65, 2.77], "O89": [1.84, 1.67, 10.84], "O90": [10.46, 5.19, 8.32], "Si91": [5.71, 10.0, 7.66], "Si92": [2.77, 0.45, 4.03], "Si93": [7.58, 8.55, 3.9], "Si94": [3.86, 2.16, 6.22], "Si95": [6.98, 3.34, 1.68], "Si96": [10.54, 10.11, 10.84], "Si97": [2.23, 5.96, 9.38], "Si98": [3.55, 10.04, 1.01], "Si99": [6.31, 2.08, 9.98], "Si100": [10.89, 1.29, 7.54], "Si101": [7.85, 7.6, 8.21], "Si102": [0.5, 2.51, 0.08], "Si103": [10.47, 4.58, 9.84], "Si104": [1.49, 8.96, 3.25], "Si105": [4.2, 6.11, 3.05], "Si106": [10.94, 5.74, 4.8], "Si107": [9.76, 8.39, 5.94], "Si108": [5.27, 4.61, 5.38], "Si109": [6.45, 0.54, 6.17], "Cu110": [5.18, 7.51, 0.56]}}, "gap_in_hse06_ev": 5.94, "gap_in_r2scan_ev": 4.68, "levels": [{"charges": "0/−1", "above_valence_edge_in_hse06_ev": 1.46, "below_conduction_edge_in_hse06_ev": 4.48, "above_valence_edge_in_r2scan_ev": 0.79, "notes_on_hse06": ["Here the spin changes on the atoms beside the Cu, and hardly on the Cu itself."]}, {"charges": "−1/−2", "above_valence_edge_in_hse06_ev": 2.13, "below_conduction_edge_in_hse06_ev": 3.8, "above_valence_edge_in_r2scan_ev": 1.81}, {"charges": "−2/−3", "above_valence_edge_in_hse06_ev": 4.05, "below_conduction_edge_in_hse06_ev": 1.89, "above_valence_edge_in_r2scan_ev": 3.14}], "vertical_levels": [{"from_charge": "0", "to_charge": "−1", "above_valence_edge_in_hse06_ev": 2.75, "below_conduction_edge_in_hse06_ev": 3.19}, {"from_charge": "−1", "to_charge": "0", "above_valence_edge_in_hse06_ev": 0.07, "below_conduction_edge_in_hse06_ev": 5.87}, {"from_charge": "−1", "to_charge": "−2", "above_valence_edge_in_hse06_ev": 3.35, "below_conduction_edge_in_hse06_ev": 2.59}, {"from_charge": "−2", "to_charge": "−1", "above_valence_edge_in_hse06_ev": 0.99, "below_conduction_edge_in_hse06_ev": 4.95}, {"from_charge": "−2", "to_charge": "−3", "above_valence_edge_in_hse06_ev": 5.68, "below_conduction_edge_in_hse06_ev": 0.25}, {"from_charge": "−3", "to_charge": "−2", "above_valence_edge_in_hse06_ev": 2.5, "below_conduction_edge_in_hse06_ev": 3.44}], "u_by_charge_in_hse06_ev": {"−2": 1.92}, "states_in_hse06": [{"charge": "0", "unpaired_electrons": 3, "carriers": "on or beside the defect", "lowest_of_the_charges_tried_at_fermi_levels": "below 1.46 eV", "formation_energy_in_r2scan_ev": 9.24, "bonds_of_the_added_Cu": "O at 1.87, O at 1.88, O at 1.89, O at 1.91, O at 2.38 Å", "atoms_with_most_spin": [{"atom": "O84", "spin": 1.01, "from_the_added_atom_angstrom": 1.9, "bonds": "Cu at 1.89, La at 2.56, La at 2.90 Å"}, {"atom": "Cu110", "spin": 1.0}, {"atom": "O77", "spin": 0.45, "from_the_added_atom_angstrom": 1.9, "bonds": "Cu at 1.91, La at 2.33, La at 2.42 Å"}, {"atom": "O51", "spin": 0.22, "from_the_added_atom_angstrom": 1.9, "bonds": "Si at 1.62, Cu at 1.88, La at 3.04 Å"}], "other_minima": [{"uncorrected_energy_over_this_in_hse06_ev": 0.08, "unpaired_electrons": 1}, {"uncorrected_energy_over_this_in_hse06_ev": 0.11, "unpaired_electrons": 3}, {"uncorrected_energy_over_this_in_hse06_ev": 0.31, "unpaired_electrons": 1, "carriers": "some trapped elsewhere in the film"}, {"uncorrected_energy_over_this_in_hse06_ev": 0.4, "unpaired_electrons": 3}], "unpaired_electrons_tried_in_either_method": [1, 3], "starts": {"HSE06": 8, "r²SCAN": 28}, "largest_force_ev_per_angstrom": 0.012, "relaxed_positions_of_atoms_that_moved_over_0.15_angstrom": {"La3": [1.97, 6.83, 5.78], "La7": [6.78, 10.53, 10.8], "La9": [7.71, 5.41, 3.87], "La10": [1.16, 10.64, 6.32], "La13": [5.0, 5.0, 8.53], "La16": [0.85, 3.55, 7.37], "La17": [2.33, 9.15, 9.42], "O24": [3.83, 8.76, 0.11], "O27": [5.17, 1.2, 6.54], "O28": [6.98, 0.59, 4.5], "O29": [8.98, 8.98, 4.7], "O30": [3.64, 6.95, 9.27], "O31": [2.46, 10.92, 0.14], "O32": [4.8, 9.48, 6.6], "O35": [6.97, 9.8, 3.32], "O36": [3.04, 5.33, 2.18], "O45": [10.67, 5.65, 3.3], "O46": [1.13, 7.42, 3.06], "O50": [9.48, 4.78, 5.39], "O53": [6.88, 11.2, 6.82], "O55": [5.25, 10.84, 8.94], "O60": [1.58, 5.69, 8.07], "O64": [0.44, 4.81, 5.4], "O69": [2.74, 1.26, 5.42], "O71": [4.08, 5.49, 6.34], "O72": [7.01, 6.22, 8.42], "O73": [11.61, 9.54, 9.91], "O74": [9.75, 8.88, 0.83], "O76": [10.82, 7.16, 5.55], "O77": [6.54, 8.13, 10.89], "O81": [4.33, 3.22, 5.11], "O83": [7.91, 1.34, 6.69], "O84": [5.18, 5.42, 11.06], "O87": [6.54, 4.48, 5.9], "O88": [8.27, 7.45, 2.75], "Si91": [5.83, 10.12, 7.61], "Si97": [2.34, 5.97, 9.51], "Si106": [10.82, 5.59, 4.89], "Si108": [5.03, 4.66, 5.34], "Si109": [6.6, 0.61, 6.07], "Cu110": [4.8, 7.16, 0.18]}}, {"charge": "−1", "unpaired_electrons": 2, "carriers": "on or beside the defect", "lowest_of_the_charges_tried_at_fermi_levels": "above 1.46 eV and below 2.13 eV", "formation_energy_in_r2scan_ev": 10.03, "correction_included_in_hse06_ev": 0.07, "bonds_of_the_added_Cu": "O at 1.76, O at 1.86, O at 1.89, O at 1.90 Å", "atoms_with_most_spin": [{"atom": "Cu110", "spin": 0.99}, {"atom": "O84", "spin": 0.42, "from_the_added_atom_angstrom": 1.8, "bonds": "Cu at 1.76, La at 2.34, La at 2.54 Å"}, {"atom": "O77", "spin": 0.32, "from_the_added_atom_angstrom": 1.9, "bonds": "Cu at 1.89, La at 2.22, La at 2.28 Å"}, {"atom": "O51", "spin": 0.14, "from_the_added_atom_angstrom": 1.9, "bonds": "Si at 1.63, Cu at 1.86, La at 2.68 Å"}], "other_minima": [{"uncorrected_energy_over_this_in_hse06_ev": 0.11, "unpaired_electrons": 2}, {"uncorrected_energy_over_this_in_hse06_ev": 0.28, "unpaired_electrons": 0}], "unpaired_electrons_tried_in_either_method": [0, 2], "starts": {"HSE06": 5, "r²SCAN": 31}, "largest_force_ev_per_angstrom": 0.01, "relaxed_positions_of_atoms_that_moved_over_0.15_angstrom": {"La11": [8.38, 6.96, 11.56], "O24": [3.82, 8.77, 0.19], "O30": [3.44, 7.0, 8.77], "O31": [2.42, 10.93, 0.06], "O38": [3.11, 4.83, 10.21], "O46": [1.38, 7.54, 2.53], "O51": [4.99, 7.31, 2.31], "O56": [7.4, 4.82, 1.75], "O60": [1.45, 5.53, 8.17], "O72": [7.21, 6.11, 8.12], "O77": [6.82, 8.62, 11.42], "O84": [6.08, 6.26, 10.74], "O86": [8.11, 2.51, 2.66]}}, {"charge": "−2", "unpaired_electrons": 1, "carriers": "on or beside the defect", "lowest_of_the_charges_tried_at_fermi_levels": "above 2.13 eV and below 4.05 eV", "formation_energy_in_r2scan_ev": 11.84, "correction_included_in_hse06_ev": 0.38, "bonds_of_the_added_Cu": "O at 1.85, O at 1.90, O at 1.97, O at 1.98 Å", "atoms_with_most_spin": [{"atom": "Cu110", "spin": 0.75}], "other_minima": [{"uncorrected_energy_over_this_in_hse06_ev": 0.13, "unpaired_electrons": 1}, {"uncorrected_energy_over_this_in_hse06_ev": 0.27, "unpaired_electrons": 1}], "unpaired_electrons_tried_in_either_method": [1], "starts": {"HSE06": 3, "r²SCAN": 24}, "largest_force_ev_per_angstrom": 0.051, "relaxed_positions_of_atoms_that_moved_over_0.15_angstrom": {"La3": [2.51, 6.82, 6.31], "La4": [4.6, 9.08, 4.17], "La7": [6.68, 10.71, 10.72], "La8": [9.54, 10.34, 2.51], "La9": [7.85, 5.65, 3.97], "La11": [8.3, 6.96, 11.53], "La13": [5.24, 5.27, 8.99], "O21": [3.53, 6.87, 4.33], "O23": [8.94, 7.76, 9.26], "O24": [3.83, 8.84, 0.18], "O30": [3.47, 7.0, 8.8], "O31": [2.4, 10.97, 0.04], "O32": [4.67, 9.24, 6.52], "O33": [6.86, 8.84, 8.07], "O38": [3.09, 4.85, 10.27], "O45": [10.85, 5.73, 3.23], "O46": [1.42, 7.56, 2.47], "O51": [4.99, 7.27, 2.34], "O55": [5.04, 10.6, 8.85], "O56": [7.49, 4.75, 1.85], "O57": [7.04, 2.62, 0.16], "O60": [1.48, 5.53, 8.19], "O64": [0.58, 5.08, 5.44], "O68": [4.83, 11.01, 1.26], "O70": [0.62, 1.28, 7.88], "O71": [4.57, 5.4, 6.58], "O72": [7.27, 6.08, 8.08], "O76": [10.86, 7.43, 5.24], "O77": [6.94, 8.69, 11.32], "O82": [2.71, 9.87, 2.4], "O84": [6.15, 6.16, 10.8], "O86": [8.1, 2.32, 2.55], "O87": [6.89, 4.24, 5.71], "Si97": [2.34, 6.02, 9.49], "Si98": [3.48, 10.19, 0.97], "Si101": [7.88, 7.55, 8.07], "Cu110": [5.19, 7.52, 0.39]}}, {"charge": "−3", "unpaired_electrons": 0, "carriers": "on or beside the defect", "lowest_of_the_charges_tried_at_fermi_levels": "above 4.05 eV", "formation_energy_in_r2scan_ev": 14.98, "correction_included_in_hse06_ev": 0.91, "bonds_of_the_added_Cu": "O at 1.85, O at 1.88, O at 2.17, La at 3.44 Å", "other_minima": [{"uncorrected_energy_over_this_in_hse06_ev": 0.31, "unpaired_electrons": 0}], "unpaired_electrons_tried_in_either_method": [0, 2], "starts": {"HSE06": 3, "r²SCAN": 26}, "largest_force_ev_per_angstrom": 0.017, "relaxed_positions_of_atoms_that_moved_over_0.15_angstrom": {"La1": [2.73, 0.69, 9.08], "La3": [2.55, 6.8, 6.23], "La4": [4.64, 9.07, 4.1], "La6": [0.38, 5.99, 1.36], "La8": [9.29, 10.19, 2.31], "La11": [8.3, 7.11, 11.56], "La12": [9.03, 1.51, 4.5], "La13": [5.33, 5.42, 8.96], "La15": [0.63, 11.9, 2.09], "La17": [2.57, 9.2, 9.28], "O21": [3.6, 6.87, 4.26], "O24": [3.59, 8.75, 0.27], "O26": [6.79, 7.54, 4.91], "O29": [8.98, 9.29, 4.82], "O31": [2.46, 11.04, -0.04], "O32": [4.68, 9.14, 6.49], "O33": [6.95, 8.76, 7.96], "O36": [3.49, 5.2, 2.13], "O37": [11.82, 10.07, 3.18], "O38": [3.18, 4.83, 10.18], "O44": [5.46, 5.17, 3.94], "O46": [1.37, 7.56, 2.51], "O47": [10.62, 9.52, 6.83], "O51": [5.23, 7.33, 2.4], "O52": [0.98, 3.71, 1.23], "O55": [5.06, 10.32, 8.89], "O56": [7.32, 4.85, 1.69], "O58": [8.99, 7.53, 6.75], "O60": [1.47, 5.5, 8.13], "O70": [0.57, 1.27, 7.89], "O71": [4.65, 5.42, 6.57], "O72": [7.4, 6.0, 7.97], "O73": [11.73, 9.8, 9.57], "O74": [10.37, 8.68, 0.57], "O76": [10.99, 7.43, 5.21], "O77": [7.74, 9.23, 11.92], "O82": [2.53, 9.96, 2.38], "O83": [7.78, 1.05, 6.77], "O84": [6.38, 6.67, 10.45], "O85": [9.95, 0.22, 3.1], "O86": [8.08, 2.63, 2.73], "O87": [6.94, 4.16, 5.7], "O88": [8.48, 7.67, 2.95], "O89": [1.82, 1.84, 10.89], "Si91": [5.71, 9.77, 7.52], "Si93": [7.65, 8.55, 4.06], "Si96": [10.65, 10.1, 10.71], "Si98": [3.38, 10.18, 0.97], "Si101": [7.99, 7.49, 8.04], "Si105": [4.39, 6.13, 3.06], "Si107": [9.94, 8.46, 5.84], "Cu110": [5.03, 7.55, 0.25]}}]}